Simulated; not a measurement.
{"title": "A matched pair for the selective deposition of Al₂O₃: AlCl₃, with SiMe₃(NMe₂) as the inhibitor, on Mo(110) and on SiO₂", "precursor": "AlCl₃ [aluminium trichloride]", "inhibitor": "SiMe₃(NMe₂) [(dimethylamino)trimethylsilane]", "co-reactant": "H₂O [water]", "series": ["Selective deposition: AlCl₃ [aluminium trichloride], after SiMe₃(NMe₂) [(dimethylamino)trimethylsilane], on two surfaces. The first is each member in turn, and the second is amorphous SiO₂ with 4.1 OH per nm²", "Selective deposition: each precursor, after SiMe₃(NMe₂) [(dimethylamino)trimethylsilane], on two surfaces. The first is bare Mo(110), and the second is amorphous SiO₂ with 4.1 OH per nm²"], "method": "Plane-wave PAW DFT, on periodic slabs. Learned potentials quenched any glass and proposed the poses and paths, and r²SCAN+rVV10 refined the lowest, so it gives the structures, bond lengths and charges. The other functionals' energies are single points on those structures, with hybrids only where the slab has a gap. A lower pose or path may exist, and only a few sorts of first reaction were searched. On a layer those were up to three sorts at what is left of the surface, and one attack on the inhibitor.", "known_errors": "Such calculations failed our test of whether they predict a measured selectivity. A kinetic rule, which we fixed beforehand, turned their energies into a call of growth on one surface, on the other, or with no selectivity. It was right for 22 of 50 published cases (44%), where always saying “no selectivity” is right for 25. Of the 25 selective cases it got 6 and had 3 backwards, and it called 9 of the other 25 selective. Where all the functionals agreed it was right for 19 of 38. On 24 further cases it got 11, as does that same guess. This tests the slabs, the energies and that rule together, and says nothing of any one energy's accuracy. The simpler comparisons of rates that are given here weren't tested themselves, and neither they nor the methods' agreement should be read as a forecast of whether or where a film grows. Each surface is one small, ideal patch, which is taken to stay as it is. A rate is that of the most reactive site that was found, however scarce, so a face with few such sites can seem as reactive as one with many. Steps, grain boundaries, dirt, later reactions, the precursor's decomposition in the gas and the growth of nuclei are left out, so a ratio of first steps' rates isn't a film's selectivity. This method's transition states missed our check against measurements: r²SCAN+rVV10 put 18 of 19, mostly of small molecules on silicon and metals, lower against the gas than experiments do, and was off by 0.38 eV on average (76% of their mean size, or 3.7 decades in a rate at 250 °C), and rev-vdW-DF2 by 0.30 eV (59%). A second check judged r²SCAN+rVV10's mean errors by pass marks that we fixed beforehand. Its measurements are mostly of small molecules, and its desorptions mostly of weakly bound ones, near 200 K. The 55 free-energy barriers to desorption from metals were 22% off, mostly too high, which passes, but is no better than guessing one value for all (rev-vdW-DF2 was 30% off, mostly too low, and misses). Without Au and Ag r²SCAN+rVV10's error is 32%, which would miss. The 31 on bare oxides and graphite were 18% off, which passes (rev-vdW-DF2 was 29% off, and misses). The 20 prefactors of desorption were 1.5 decades off, mostly too high, which only just passes, but is no better than guessing one value for all. The 16 free-energy barriers to a first reaction on metals were 26% off, mostly too low, which misses (rev-vdW-DF2 was 26% off, mostly too low, and misses). The 14 free-energy barriers to a layer's decomposition on metals were 51% off, mostly too high, which misses, and is no better than guessing one value for all (rev-vdW-DF2 was 50% off, and misses). The worst was four times too high, in a perfect layer that left its fragments no free site, and 3 more layers gave no value. The 10 chances that a precursor reacts at a collision were 4.2 decades off, too high in 8, which misses, and is no better than guessing one value for all (rev-vdW-DF2 was 4.0 decades off, too high in 8, and misses). About half of those references are our estimates from the dose that saturates a face, whereas the calculation is for its best site. The 12 chances that H₂ or CH₄ reacts at a collision with a metal were 1.6 decades off, too high in 12, which passes (rev-vdW-DF2 was 1.0 decades off, too high in 10, and passes). The 43 full layers' densities were 27% off, which misses. On metals the outcome was right for 42 of 43 molecules that react on heating, and 18 of 27 that leave whole, which misses. Another 5 of its slowest cases hadn't ended. No rate was checked for a precursor of Mo, Ru or Hf, on a native oxide, or for any precursor on a layer. The SiO₂ slab isn't in its lowest form. The values here count from the slab as it was prepared, unless they say otherwise.", "definitions": "Energies are electronic ones, in eV, with no zero-point term. A binding energy, a top and a reaction energy count from the surface and the molecule apart, and are negative where they lie lower. A reaction's top is its highest saddle, or what stands in for one, and its products may lie higher still. Its barrier is that top above the whole molecule's bound state, as it's given. No barrier was searched between that state and the gas or a path's start, so the desorption barrier is taken as the binding's size. A reaction's values are those of the site where its path was followed, and its product may lie lower at another. A table of the fastest reaction's rates takes each method's own fastest at each temperature. But on a layer each reaction's way in from the gas was followed too, and gives the top where it's the harder step. A layer's loss counts from the intact layer, with any co-reactant apart. It's that of one of the better-held molecules, so a weaker one may go sooner, and the last ones later. A method that has no value for it is given r²SCAN+rVV10's in the fates. Those and the uptakes are a freshly dosed layer's, before any co-reactant. A star marks what is bound to the surface, and ·H a molecule or ligand that has taken up a hydrogen.", "rates": {"about": "Rates are by transition-state theory, from each named method's energies on r²SCAN+rVV10's structures, with a value for each temperature. The spread is the range of the methods' logarithms. rev-vdW-DF2 and optB88-vdW are close kin, so their agreement shows little. Gases are ideal, with their translation, rigid rotation, symmetry number and spin. Calculated vibrations are r²SCAN+rVV10's harmonic ones, of the whole molecule and of the surface's light atoms that it engages. A small imaginary one counts as real, and any under 50 cm⁻¹ is raised to that. Vibrations from the clean face are r²SCAN+rVV10's harmonic ones for the same sort of state without the inhibitor, so they leave out any entropy that crowding takes. Estimated vibrations come from a rule of ours, which turns a gas's rigid motions into soft vibrations and is fitted to calculated ones, so their prefactors are only typical ones. On 919 calculated states, most of them outside that fit, it misses the free energy's thermal part by 12% on average (about 13-fold in a rate at 280 °C), and by far more with bulky ligands, so it's shifted to match a like calculated state where there is one. Every site is taken to cover 0.2 nm², to match the calculated one, to ignore its neighbours and to trap each molecule that strikes it while it's empty. Desorption follows from that by detailed balance. “At once” marks a constant over kT/h, about 10¹³ s⁻¹, where this theory fails and no spread is given. A reaction's rate is how fast an unreacted site is converted for good, if that were its only reaction. A product can fall back until its by-product leaves, or until a further step uses it up, which is assumed to take a second. Only the time that a site spends unreacted is counted, so a rate can exceed that step's. A reaction with no barrier, whose product lies below the bound molecule, is taken straight from the gas, with no wait as that molecule, so its rate is an upper limit. A layer's group that leaves as a molecule counts as lost only once it's in the gas. An H atom that splits off an arriving molecule on a metal is assumed not to return. The rate includes the wait for a molecule, so it can't exceed the collisions, and methods that all reach that limit may still differ on the barrier. Tunnelling, other conformers and a weakly bound molecule's free gliding are left out, so the spread isn't the whole error. These are single steps on an ideal face, and not rates of growth.", "celsius": [150, 250, 350], "pressures_Pa": {"precursor": 10, "inhibitor": 100, "co-reactant": 100}}, "surfaces": {"Mo(110)": {"is": "bare Mo(110)", "work_function_eV": {"r²SCAN+rVV10": 4.74}}, "SiO₂": {"is": "amorphous SiO₂ with 4.1 OH per nm²", "note": "This is one patch of 1.5 nm² of one glass, whose sites differ from each other and from other patches'. It has strained small rings, and hollows about 5 Å deep.", "its_form_here": "These are the values of another form of the surface, 0.02 eV below the prepared one in r²SCAN+rVV10, to which it relaxed once a molecule was taken off.", "slab's_band_edges_from_the_vacuum_eV": {"r²SCAN+rVV10": {"highest_filled": -7.92, "lowest_empty": -1.73}, "HSE06-D3(BJ)": {"highest_filled": -8.86, "lowest_empty": -1.54}}}}, "precursor_on_the_clean_surfaces": {"Mo(110)": {"cell": "1.12 nm², 64 atoms before the gas, 3×3 k-points and 510 eV", "whole_molecule": {"held_by": "3 bonds between its Al and the face's Mo and 4 bonds between its Cl and the face's Mo", "shortest_distances_Å": {"its Al to the face's Mo": 2.58, "its Cl to the face's Mo": 2.59}, "its_most_stretched_bond": "Al–Cl, by 19%", "bader_charge_of_the_bound_molecule_e": -0.57, "binding_energy_eV": {"r²SCAN+rVV10": -2.89, "rev-vdW-DF2": -2.67, "optB88-vdW": -2.62, "spread": "0.27 eV (9%)"}, "vibrations": "calculated", "desorption": {"log10_prefactor_per_second_at_250_C": 16.3, "log10_rate_constant_per_second": {"r²SCAN+rVV10": [-16.9, -10.5, -6.3], "rev-vdW-DF2": [-14.3, -8.4, -4.5], "optB88-vdW": [-13.8, -8.0, -4.1], "spread": [3.1, 2.5, 2.2]}}}, "fastest_reaction_by_r²SCAN+rVV10_at_250_C": {"equation": "AlCl₃ → AlCl* + Cl* + Cl*", "doubts": ["Some of these results are doubtful; see the notes after them."], "sort": "a reaction in which its Al–Cl bond parts", "bader_charge_of_the_gas's_atoms_at_its_end_e": -0.84, "reaction_energy_eV": {"r²SCAN+rVV10": -3.89, "rev-vdW-DF2": -3.55, "optB88-vdW": -3.43, "spread": "0.46 eV (12%)"}, "vibrations": "calculated", "notes_on_the_results": {"doubts": ["No barrier was found on the path to its product, so its rate is an upper limit."]}}, "log10_rate_of_the_fastest_reaction_per_site_per_second": {"r²SCAN+rVV10": [4.3, 4.3, 4.3], "rev-vdW-DF2": [4.3, 4.3, 4.3], "optB88-vdW": [4.3, 4.3, 4.3], "spread": [0.0, 0.0, 0.0]}, "other_reactions": [{"equation": "AlCl₃ → AlCl* + Cl* + Cl*, in which further bonds part too", "doubts": ["Some of these results are doubtful; see the notes after them."], "r²SCAN+rVV10": {"top_eV": -2.69, "reaction_energy_eV": -3.89}, "notes_on_the_results": {"doubts": ["Its saddle is very loose, or another motion's.", "Bonds other than its own changed too, and the energies include that."]}}]}, "SiO₂": {"cell": "1.45 nm², 101 atoms before the gas, 1×1 k-points and 540 eV", "whole_molecule": {"held_by": "1 bond between its Al and the face's O and 1 hydrogen bond between its Cl and the face's H", "shortest_distances_Å": {"its Al to the face's O": 1.85, "its Cl to the face's H": 2.28}, "its_most_stretched_bond": "Al–Cl, by 4%", "bader_charge_of_the_bound_molecule_e": 0.02, "binding_energy_eV": {"r²SCAN+rVV10": -1.88, "rev-vdW-DF2": -1.67, "optB88-vdW": -1.81, "HSE06-D3(BJ)": -1.91, "ωB97M-V": -1.79, "spread": "0.24 eV (13%)"}, "vibrations": "calculated", "desorption": {"log10_prefactor_per_second_at_250_C": 17.2, "log10_rate_constant_per_second": {"r²SCAN+rVV10": [-4.3, -0.2, 2.6], "rev-vdW-DF2": [-1.8, 1.8, 4.3], "optB88-vdW": [-3.5, 0.5, 3.1], "HSE06-D3(BJ)": [-4.7, -0.5, 2.3], "ωB97M-V": [-3.3, 0.7, 3.3], "spread": [2.9, 2.3, 2.0]}}}, "fastest_reaction_by_r²SCAN+rVV10_at_250_C": {"equation": "O–H* + AlCl₃ → O–AlCl₂* + HCl", "sort": "exchange of its Cl with the face's O–H", "lengths_at_its_top_Å": {"O–H, parting": 1.37, "H–Cl, forming": 1.43, "Al–O, forming": 1.78}, "barrier_eV": {"r²SCAN+rVV10": 0.68, "rev-vdW-DF2": 0.69, "optB88-vdW": 0.73, "HSE06-D3(BJ)": 0.77, "ωB97M-V": 0.75, "spread": "0.09 eV (13%)"}, "top_eV": {"r²SCAN+rVV10": -1.2, "rev-vdW-DF2": -0.98, "optB88-vdW": -1.09, "HSE06-D3(BJ)": -1.14, "ωB97M-V": -1.04, "spread": "0.22 eV (18%)"}, "reaction_energy_with_the_by_product_in_the_gas_eV": {"r²SCAN+rVV10": -0.86, "rev-vdW-DF2": -0.7, "optB88-vdW": -0.81, "HSE06-D3(BJ)": -0.85, "ωB97M-V": -0.87, "spread": "0.17 eV (20%)"}, "the_same_with_the_product_settled_to_a_lower_form_which_the_rates_do_not_use_eV": {"r²SCAN+rVV10": -1.38, "rev-vdW-DF2": -1.22, "optB88-vdW": -1.32, "HSE06-D3(BJ)": -1.36, "ωB97M-V": -1.35, "spread": "0.16 eV (12%)"}, "desorption_barrier_of_the_by_product_eV": {"r²SCAN+rVV10": 0.35, "rev-vdW-DF2": 0.29, "optB88-vdW": 0.31, "HSE06-D3(BJ)": 0.31, "ωB97M-V": 0.27, "spread": "0.08 eV (23%)"}, "vibrations": "calculated", "log10_prefactor_per_second_at_250_C": 11.8}, "log10_rate_of_the_fastest_reaction_per_site_per_second": {"r²SCAN+rVV10": [4.1, 4.3, 4.3], "rev-vdW-DF2": [4.2, 4.3, 4.3], "optB88-vdW": [4.0, 4.3, 4.3], "HSE06-D3(BJ)": [3.6, 4.3, 4.3], "ωB97M-V": [3.9, 4.3, 4.3], "spread": [0.6, 0.0, 0.0]}}}, "inhibitor_on_the_clean_surfaces": {"Mo(110)": {"cell": "1.12 nm², 64 atoms before the gas, 3×3 k-points and 510 eV", "whole_molecule": {"held_by": "1 bond between its N and the face's Mo", "shortest_distances_Å": {"its N to the face's Mo": 2.45}, "its_most_stretched_bond": "Si–N, by 5%", "bader_charge_of_the_bound_molecule_e": -0.12, "binding_energy_eV": {"r²SCAN+rVV10": -1.33, "rev-vdW-DF2": -1.1, "optB88-vdW": -1.15, "spread": "0.23 eV (17%)"}, "vibrations": "calculated", "desorption": {"log10_prefactor_per_second_at_250_C": 18.6, "log10_rate_constant_per_second": {"r²SCAN+rVV10": [3.2, 6.1, 8.1], "rev-vdW-DF2": [5.9, 8.4, 10.0], "optB88-vdW": [5.3, 7.9, 9.6], "spread": [2.7, 2.3, 1.9]}}}, "fastest_reaction_by_r²SCAN+rVV10_at_250_C": {"equation": "SiMe₃(NMe₂) → C₅H₁₄NSi* + H*, by C–H scission", "doubts": ["Some of these results are doubtful; see the notes after them."], "sort": "scission of one of its C–H bonds", "lengths_at_its_top_Å": {"C–H, parting": 1.43}, "bader_charge_of_the_gas's_atoms_at_its_end_e": -1.11, "barrier_eV": {"r²SCAN+rVV10": 0.41, "rev-vdW-DF2": 0.4, "optB88-vdW": 0.48, "spread": "0.08 eV (20%)"}, "top_eV": {"r²SCAN+rVV10": -0.92, "rev-vdW-DF2": -0.7, "optB88-vdW": -0.67, "spread": "0.25 eV (27%)"}, "reaction_energy_eV": {"r²SCAN+rVV10": -2.35, "rev-vdW-DF2": -2.03, "optB88-vdW": -1.97, "spread": "0.38 eV (16%)"}, "vibrations": "calculated", "log10_prefactor_per_second_at_250_C": 12.0, "notes_on_the_results": {"doubts": ["Its reaction energy is that of a lower form of the product, to which no way was calculated."]}}, "log10_rate_of_the_fastest_reaction_per_site_per_second": {"r²SCAN+rVV10": [5.4, 5.3, 5.3], "rev-vdW-DF2": [5.4, 5.3, 4.8], "optB88-vdW": [5.4, 5.2, 4.6], "spread": [0.0, 0.1, 0.7]}, "other_reactions": [{"equation": "SiMe₃(NMe₂) → SiC₄H₁₂N* + CH₃*", "doubts": ["Some of these results are doubtful; see the notes after them."], "r²SCAN+rVV10": {"top_eV": -0.85, "reaction_energy_eV": -2.36}, "notes_on_the_results": {"doubts": ["Its reaction energy is that of a lower form of the product, to which no way was calculated."]}}, {"equation": "SiMe₃(NMe₂) → SiMe₃* + NMe₂*", "doubts": ["Some of these results are doubtful; see the notes after them."], "r²SCAN+rVV10": {"reaction_energy_eV": -2.42}, "notes_on_the_results": {"doubts": ["No path was found.", "On its path the molecule comes near its periodic image, so the values include that contact."]}}]}, "SiO₂": {"cell": "1.45 nm², 101 atoms before the gas, 1×1 k-points and 540 eV", "whole_molecule": {"held_by": "1 hydrogen bond between its N and the face's H", "shortest_distances_Å": {"its N to the face's H": 1.61}, "its_most_stretched_bond": "Si–N, by 3%", "bader_charge_of_the_bound_molecule_e": 0.12, "binding_energy_eV": {"r²SCAN+rVV10": -1.08, "rev-vdW-DF2": -1.06, "optB88-vdW": -1.3, "HSE06-D3(BJ)": -1.18, "ωB97M-V": -1.06, "spread": "0.24 eV (22%)"}, "vibrations": "calculated", "desorption": {"log10_prefactor_per_second_at_250_C": 18.4, "log10_rate_constant_per_second": {"r²SCAN+rVV10": [6.5, 8.8, 10.3], "rev-vdW-DF2": [6.8, 9.0, 10.5], "optB88-vdW": [4.0, 6.7, 8.6], "HSE06-D3(BJ)": [5.4, 7.9, 9.6], "ωB97M-V": [6.9, 9.1, 10.6], "spread": [2.9, 2.4, 2.0]}}}, "fastest_reaction_by_r²SCAN+rVV10_at_250_C": {"equation": "O–H* + SiMe₃(NMe₂) → O–SiMe₃* + HNMe₂", "doubts": ["Some of these results are doubtful; see the notes after them."], "sort": "exchange of its NMe₂ with the face's O–H", "lengths_at_its_top_Å": {"O–H, parting": 2.16, "H–N, forming": 1.02, "Si–O, forming": 1.93}, "barrier_eV": {"r²SCAN+rVV10": 0.45, "rev-vdW-DF2": 0.48, "optB88-vdW": 0.43, "HSE06-D3(BJ)": 0.54, "ωB97M-V": 0.38, "spread": "0.16 eV (36%)"}, "top_eV": {"r²SCAN+rVV10": -0.64, "rev-vdW-DF2": -0.59, "optB88-vdW": -0.87, "HSE06-D3(BJ)": -0.64, "ωB97M-V": -0.68, "spread": "0.28 eV (44%)"}, "reaction_energy_with_the_by_product_in_the_gas_eV": {"r²SCAN+rVV10": -0.99, "rev-vdW-DF2": -0.92, "optB88-vdW": -1.02, "HSE06-D3(BJ)": -1.01, "ωB97M-V": -1.0, "spread": "0.10 eV (10%)"}, "desorption_barrier_of_the_by_product_eV": {"r²SCAN+rVV10": 0.51, "rev-vdW-DF2": 0.47, "optB88-vdW": 0.66, "HSE06-D3(BJ)": 0.54, "ωB97M-V": 0.54, "spread": "0.19 eV (37%)"}, "vibrations": "calculated", "log10_prefactor_per_second_at_250_C": 12.1, "notes_on_the_results": {"doubts": ["An approximate top stands in for its transition state, so its rate is rough.", "Its top is a saddle that a separate search of ours found, and wasn't converged again here."]}}, "log10_rate_of_the_fastest_reaction_per_site_per_second": {"r²SCAN+rVV10": [4.4, 3.3, 2.6], "rev-vdW-DF2": [3.8, 2.8, 2.2], "optB88-vdW": [5.2, 5.1, 4.4], "HSE06-D3(BJ)": [4.1, 3.3, 2.6], "ωB97M-V": [4.8, 3.7, 2.9], "spread": [1.4, 2.3, 2.2]}}}, "inhibitor_layers": {"Mo(110)": {"form": "a layer of SiC₅H₁₄N from SiMe₃(NMe₂), held by C–Mo and N–Mo bonds (SiMe₃(NMe₂) → SiC₅H₁₄N* + ½ H₂)", "molecules_in_the_cell": 3, "molecules_per_nm2": 2.0, "height_Å": 5.5, "bonds_to_the_face": {"C–Mo": {"for_each_molecule": 2.3, "mean_Å": 2.36}, "N–Mo": {"for_each_molecule": 1.0, "mean_Å": 2.44}}, "share_of_the_face_hidden_from_above": 0.82, "widest_opening_from_above_Å": 1.9, "widest_opening_with_one_missing_Å": 7.2, "energy_of_adding_the_first_eV": {"r²SCAN+rVV10": -1.64, "rev-vdW-DF2": -1.46, "optB88-vdW": -1.42, "spread": "0.22 eV (13%)"}, "loss_by_heat": {"equation": "C₅H₁₄NSi* → CH₂* + C₄H₁₂NSi*", "doubts": ["Only the scission of one of each molecule's Si–C bonds was searched. Its other bonds may part far sooner.", "Some of these results are doubtful; see the notes after them."], "top_eV": {"r²SCAN+rVV10": 0.28, "rev-vdW-DF2": 0.26, "optB88-vdW": 0.36, "spread": "0.10 eV (36%)"}, "reaction_energy_eV": {"r²SCAN+rVV10": -0.34, "rev-vdW-DF2": -0.27, "optB88-vdW": -0.13, "spread": "0.21 eV (62%)"}, "vibrations": "calculated and estimated", "log10_rate_of_crossing_its_top_per_molecule_per_second": {"r²SCAN+rVV10": [9.5, 10.1, 10.5], "rev-vdW-DF2": [9.8, 10.3, 10.7], "optB88-vdW": [8.6, 9.4, 9.9], "spread": [1.2, 0.9, 0.8]}, "notes_on_the_results": {"doubts": ["By r²SCAN+rVV10 at 250 °C its product mostly falls back, so its rate of crossing is an upper limit on its decomposing by this path.", "In C₅H₁₄NSi* → CH₂* + C₄H₁₂NSi* nothing was followed to the gas. Its products lie where the path ended, which may be far above their lowest places. So the molecule may decompose nearly as fast as it crosses that top."]}}, "loss_by_H₂O": {"equation": "C₅H₁₄NSi* + H₂O → SiMe₃(NMe₂) + OH*", "doubts": ["Some of these results are doubtful; see the notes after them."], "top_eV": {"r²SCAN+rVV10": 0.18, "rev-vdW-DF2": 0.24, "optB88-vdW": 0.16, "spread": "0.08 eV (44%)"}, "reaction_energy_with_the_by_product_in_the_gas_eV": {"r²SCAN+rVV10": 0.45, "rev-vdW-DF2": 0.39, "optB88-vdW": 0.39, "spread": "0.06 eV (13%)"}, "the_same_with_the_product_settled_to_a_lower_form_which_the_rates_do_not_use_eV": {"r²SCAN+rVV10": -0.12, "rev-vdW-DF2": -0.11, "optB88-vdW": -0.07, "spread": "0.05 eV (42%)"}, "vibrations": "calculated", "log10_rate_per_molecule_per_second": {"r²SCAN+rVV10": [1.1, 1.3, 1.6], "rev-vdW-DF2": [0.4, 0.8, 1.1], "optB88-vdW": [1.3, 1.5, 1.7], "spread": [0.9, 0.7, 0.6]}, "notes_on_the_results": {"doubts": ["This is of H₂O's binding. The face has rearranged under the bound molecule, in that 1 of its Mo–H and 1 of its Mo–C bonds parted. The binding includes that, and no barrier to it was searched for.", "The layer is crowded, in that its weakest molecule gains 0.4 eV less than a lone one in r²SCAN+rVV10. Any one molecule's loss can relieve that, so a fast loss may only thin the layer."]}}}, "SiO₂": {"form": "a layer of SiC₃H₉ from SiMe₃(NMe₂), held by Si–O bonds, in place of some of the face's H (SiMe₃(NMe₂) + H* → SiC₃H₉* + C₂H₇N)", "molecules_in_the_cell": 4, "molecules_per_nm2": 2.8, "height_Å": 3.1, "bonds_to_the_face": {"Si–O": {"for_each_molecule": 1.0, "mean_Å": 1.67}}, "share_of_the_face_hidden_from_above": 0.79, "widest_opening_from_above_Å": 3.2, "widest_opening_with_one_missing_Å": 5.1, "face's_protons_left_in_the_cell": {"O–H": 2}, "energy_of_adding_the_first_eV": {"r²SCAN+rVV10": -1.06, "rev-vdW-DF2": -0.97, "optB88-vdW": -1.11, "HSE06-D3(BJ)": -1.12, "ωB97M-V": -1.06, "spread": "0.15 eV (14%)"}, "loss_by_heat": {"equation": "C₃H₉OSi* + H* → C₃H₁₀OSi", "doubts": ["Some of these results are doubtful; see the notes after them."], "top_eV": {"r²SCAN+rVV10": 1.49, "rev-vdW-DF2": 1.39, "optB88-vdW": 1.46, "HSE06-D3(BJ)": 1.59, "ωB97M-V": 1.52, "spread": "0.20 eV (13%)"}, "reaction_energy_with_the_by_product_in_the_gas_eV": {"r²SCAN+rVV10": 2.16, "rev-vdW-DF2": 1.95, "optB88-vdW": 2.21, "HSE06-D3(BJ)": 2.31, "ωB97M-V": 2.17, "spread": "0.36 eV (17%)"}, "vibrations": "calculated and estimated", "log10_rate_per_molecule_per_second": {"r²SCAN+rVV10": [-5.6, -1.4, 1.1], "rev-vdW-DF2": [-3.7, -0.4, 1.9], "optB88-vdW": [-6.0, -1.5, 1.2], "HSE06-D3(BJ)": [-7.2, -2.5, 0.2], "ωB97M-V": [-5.7, -1.7, 0.8], "spread": [3.5, 2.1, 1.7]}, "notes_on_the_results": {"doubts": ["Its top has no imaginary vibration among the atoms that were moved, so it's very flat, or needs more of the face to move.", "A path with a saddle 0.28 eV lower was passed over, for its poorer product or its other stages.", "The step C₃H₉OSi* + H* → C₃H₁₀OSi uses up a cell's 2 remaining acidic H, so by itself it can take at most 2 of its 4 molecules, and only thins the layer.", "The layer is crowded, in that its weakest molecule gains 0.4 eV less than a lone one in r²SCAN+rVV10. Any one molecule's loss can relieve that, so a fast loss may only thin the layer."]}}, "loss_by_H₂O": {"equation": "C₃H₉Si* + H₂O → C₃H₁₀OSi + H*", "doubts": ["Some of these results are doubtful; see the notes after them."], "top_eV": {"rev-vdW-DF2": 1.15, "HSE06-D3(BJ)": 1.27, "ωB97M-V": 1.22}, "reaction_energy_with_the_by_product_in_the_gas_eV": {"rev-vdW-DF2": 0.29, "optB88-vdW": 0.51, "HSE06-D3(BJ)": 0.46, "ωB97M-V": 0.45}, "vibrations": "calculated", "log10_rate_per_molecule_per_second": {"rev-vdW-DF2": [-12.5, -9.8], "HSE06-D3(BJ)": [-14.0, -11.0, -9.0], "ωB97M-V": [-13.4, -10.5, -8.6]}, "notes_on_the_results": {"doubts": ["The layer is crowded, in that its weakest molecule gains 0.4 eV less than a lone one in r²SCAN+rVV10. Any one molecule's loss can relieve that, so a fast loss may only thin the layer."]}}}}, "precursor_on_a_full_layer": {"Mo(110)": {"note": "These take the layer as given, though r²SCAN+rVV10 doesn't show it to stay at 150 or 250 or 350 °C.", "cell": "1.54 nm², with 151 atoms in the slab and its layer, 2×2 k-points and a cutoff of 510 eV", "doubts": ["Some of these results are doubtful; see the notes after them."], "not_searched": ["The products of an attack at the N that anchors the inhibitor, with a ligand going to the face's Mo didn't keep their bonds as DFT relaxed them."], "whole_molecule": {"held_by": "bonding of its Al to the face's Mo and bonding of its Cl to the face's Mo", "shortest_distances_Å": {"its Cl to the face's Mo": 2.59, "its Al to the face's Mo": 2.68}, "height_of_its_Al_above_the_undisturbed_layer's_highest_heavy_atom_Å": -2.6, "bader_charge_of_the_bound_molecule_e": -0.79, "binding_energy_eV": {"r²SCAN+rVV10": -2.28, "rev-vdW-DF2": -1.99, "optB88-vdW": -2.01, "spread": "0.29 eV (13%)"}, "vibrations": "estimated", "desorption": {"log10_prefactor_per_second_at_250_C": 16.9, "log10_rate_constant_per_second": {"r²SCAN+rVV10": [-9.1, -4.1, -0.7], "rev-vdW-DF2": [-5.7, -1.3, 1.6], "optB88-vdW": [-5.8, -1.5, 1.5], "spread": [3.4, 2.8, 2.3]}}}, "fastest_reaction_by_r²SCAN+rVV10_at_250_C": {"equation": "AlCl₃ → AlCl₂* + Cl*, where the product has changes beyond this equation (1 more Cl parted from the Al)", "doubts": ["Some of these results are doubtful; see the notes after them."], "sort": "scission of its Al–Cl bond", "lengths_at_its_top_Å": {"Al–Cl, parting": 2.48}, "barrier_eV": "Its top lies below the bound state that is given.", "top_eV": {"r²SCAN+rVV10": -2.4, "rev-vdW-DF2": -2.13, "optB88-vdW": -2.16, "spread": "0.27 eV (11%)"}, "reaction_energy_eV": {"r²SCAN+rVV10": -3.12, "rev-vdW-DF2": -2.8, "optB88-vdW": -2.72, "spread": "0.40 eV (13%)"}, "vibrations": "estimated", "notes_on_the_results": {"doubts": ["Its own way in had a hump, which isn't counted, since in the learned potential another pose gets to the face more easily. No path between the two was searched.", "The search moved inhibitors by up to 2.5 Å across the face, and the energies include that. No barrier to those moves was calculated, so the layer may block more than this shows.", "Other bonds changed too, or an inhibitor was pushed up, and the energies include that."]}}, "log10_rate_of_the_fastest_reaction_per_site_per_second": {"r²SCAN+rVV10": [4.3, 4.3, 4.3], "rev-vdW-DF2": [4.3, 4.3, 4.3], "optB88-vdW": [4.3, 4.3, 4.2], "spread": [0.0, 0.0, 0.1]}, "other_reactions": [{"equation": "AlCl₃ → AlCl* + Cl* + Cl*", "doubts": ["Some of these results are doubtful; see the notes after them."], "r²SCAN+rVV10": {"top_eV": -2.25, "reaction_energy_eV": -2.84}, "notes_on_the_results": {"doubts": ["Its own way in had a hump, which isn't counted, since in the learned potential another pose gets to the face more easily. No path between the two was searched.", "The search moved inhibitors by up to 2.1 Å across the face, and the energies include that. No barrier to those moves was calculated, so the layer may block more than this shows."]}}], "notes_on_the_results": {"doubts": ["The search moved inhibitors by up to 2.0 Å across the face, and the energies include that. No barrier to those moves was calculated, so the layer may block more than this shows."]}}, "SiO₂": {"note": "These take the layer as given, though r²SCAN+rVV10 doesn't show it to stay at 350 °C.", "cell": "1.45 nm², with 149 atoms in the slab and its layer, 1×1 k-points and a cutoff of 540 eV", "whole_molecule": {"held_by": "bonding of its Al to an inhibitor's C", "shortest_distances_Å": {"its Al to an inhibitor's C": 2.24}, "height_of_its_Al_above_the_undisturbed_layer's_highest_heavy_atom_Å": 0.0, "bader_charge_of_the_bound_molecule_e": -0.02, "binding_energy_eV": {"r²SCAN+rVV10": -0.84, "rev-vdW-DF2": -0.71, "optB88-vdW": -0.89, "HSE06-D3(BJ)": -0.96, "ωB97M-V": -0.87, "spread": "0.25 eV (30%)"}, "vibrations": "estimated", "desorption": {"log10_prefactor_per_second_at_250_C": 17.5, "log10_rate_constant_per_second": {"r²SCAN+rVV10": [7.8, 9.7, 10.9], "rev-vdW-DF2": [9.4, 11.0, 12.0], "optB88-vdW": [7.3, 9.3, 10.6], "HSE06-D3(BJ)": [6.5, 8.6, 10.0], "ωB97M-V": [7.5, 9.5, 10.7], "spread": [2.9, 2.4, 2.0]}}}, "fastest_reaction_by_r²SCAN+rVV10_at_250_C": {"equation": "O–[C₃H₉Si]* + AlCl₃ → O–AlCl₂* + [C₃H₉Si]Cl, where the inhibitor's group is in square brackets", "sort": "an attack across the Si–O bond that anchors the inhibitor", "lengths_at_its_top_Å": {"Si–O, parting": 2.44, "Si–Cl, forming": 2.7, "Al–O, forming": 1.79}, "barrier_eV": {"r²SCAN+rVV10": 1.08, "rev-vdW-DF2": 1.12, "optB88-vdW": 1.07, "HSE06-D3(BJ)": 1.24, "ωB97M-V": 0.98, "spread": "0.26 eV (24%)"}, "top_eV": {"r²SCAN+rVV10": 0.24, "rev-vdW-DF2": 0.42, "optB88-vdW": 0.18, "HSE06-D3(BJ)": 0.28, "ωB97M-V": 0.12, "spread": "0.30 eV (125%)"}, "reaction_energy_with_the_by_product_in_the_gas_eV": {"r²SCAN+rVV10": -0.12, "rev-vdW-DF2": 0.06, "optB88-vdW": 0.14, "HSE06-D3(BJ)": -0.03, "ωB97M-V": -0.12, "spread": "0.26 eV (217%)"}, "desorption_barrier_of_the_by_product_eV": {"r²SCAN+rVV10": 0.34, "rev-vdW-DF2": 0.31, "optB88-vdW": 0.6, "HSE06-D3(BJ)": 0.45, "ωB97M-V": 0.39, "spread": "0.29 eV (85%)"}, "vibrations": "calculated and estimated", "log10_prefactor_per_second_at_250_C": 12.7}, "log10_rate_of_the_fastest_reaction_per_site_per_second": {"r²SCAN+rVV10": [-4.7, -3.9, -3.4], "rev-vdW-DF2": [-6.8, -5.6, -4.9], "optB88-vdW": [-4.0, -3.4, -2.9], "HSE06-D3(BJ)": [-5.2, -4.3, -3.7], "ωB97M-V": [-3.3, -2.8, -2.5], "spread": [3.5, 2.8, 2.4]}, "other_reactions": [{"equation": "O–H* + AlCl₃ → O–AlCl₂* + HCl", "r²SCAN+rVV10": {"top_eV": 0.43, "reaction_energy_with_the_by_product_in_the_gas_eV": -0.47}, "notes_on_the_results": {"doubts": ["In DFT its products didn't keep the equation's bonds while they lay together on the surface, so only their energy apart is given."]}}]}}, "precursor_on_a_layer_with_one_molecule_missing": {"Mo(110)": {"note": "These take the layer as given, though r²SCAN+rVV10 doesn't show it to stay at 150 or 250 or 350 °C.", "cell": "1.54 nm², with 130 atoms in the slab and its layer, 2×2 k-points and a cutoff of 510 eV", "not_searched": ["No further reaction was searched, since in the learned potential the precursor reacts freely with the face itself."], "whole_molecule": {"held_by": "bonding of its Al to the face's Mo and bonding of its Cl to the face's Mo", "shortest_distances_Å": {"its Al to the face's Mo": 2.64, "its Cl to the face's Mo": 2.59}, "height_of_its_Al_above_the_undisturbed_layer's_highest_heavy_atom_Å": -2.4, "bader_charge_of_the_bound_molecule_e": -0.76, "binding_energy_eV": {"r²SCAN+rVV10": -3.14, "rev-vdW-DF2": -2.89, "optB88-vdW": -2.92, "spread": "0.25 eV (8%)"}, "vibrations": "estimated", "desorption": {"log10_prefactor_per_second_at_250_C": 16.9, "log10_rate_constant_per_second": {"r²SCAN+rVV10": [-19.2, -12.3, -7.6], "rev-vdW-DF2": [-16.3, -9.9, -5.7], "optB88-vdW": [-16.7, -10.2, -5.9], "spread": [2.9, 2.4, 1.9]}}}, "fastest_reaction_by_r²SCAN+rVV10_at_250_C": {"equation": "AlCl₃ → AlCl* + Cl* + Cl*", "doubts": ["Some of these results are doubtful; see the notes after them."], "sort": "a reaction in which its Al–Cl bond parts", "reaction_energy_eV": {"r²SCAN+rVV10": -3.63, "rev-vdW-DF2": -3.36, "optB88-vdW": -3.3, "spread": "0.33 eV (9%)"}, "vibrations": "from the clean face and estimated", "notes_on_the_results": {"doubts": ["No barrier was found on the path to its product, so its rate is an upper limit.", "That nothing hinders its way from the gas is the learned potential's finding alone."]}}, "log10_rate_of_the_fastest_reaction_per_site_per_second": {"r²SCAN+rVV10": [4.3, 4.3, 4.3], "rev-vdW-DF2": [4.3, 4.3, 4.3], "optB88-vdW": [4.3, 4.3, 4.3], "spread": [0.0, 0.0, 0.0]}, "other_reactions": [{"equation": "AlCl₃ → its products* (Al–Cl parted)", "doubts": ["Some of these results are doubtful; see the notes after them."], "r²SCAN+rVV10": {"reaction_energy_eV": -3.64}, "notes_on_the_results": {"doubts": ["No barrier was found.", "That nothing hinders its way from the gas is the learned potential's finding alone."]}}]}, "SiO₂": {"note": "These take the layer as given, though r²SCAN+rVV10 doesn't show it to stay at 350 °C.", "cell": "1.45 nm², with 137 atoms in the slab and its layer, 1×1 k-points and a cutoff of 540 eV", "whole_molecule": {"held_by": "bonding of its Al to the face's O", "shortest_distances_Å": {"its Al to the face's O": 1.88}, "height_of_its_Al_above_the_undisturbed_layer's_highest_heavy_atom_Å": -0.4, "bader_charge_of_the_bound_molecule_e": 0.0, "binding_energy_eV": {"r²SCAN+rVV10": -1.5, "rev-vdW-DF2": -1.29, "optB88-vdW": -1.48, "HSE06-D3(BJ)": -1.53, "ωB97M-V": -1.5, "spread": "0.24 eV (16%)"}, "vibrations": "estimated", "desorption": {"log10_prefactor_per_second_at_250_C": 18.1, "log10_rate_constant_per_second": {"r²SCAN+rVV10": [0.0, 3.5, 5.8], "rev-vdW-DF2": [2.4, 5.5, 7.5], "optB88-vdW": [0.2, 3.6, 5.9], "HSE06-D3(BJ)": [-0.4, 3.1, 5.5], "ωB97M-V": [0.0, 3.5, 5.8], "spread": [2.8, 2.4, 2.0]}}}, "fastest_reaction_by_r²SCAN+rVV10_at_250_C": {"equation": "O–H* + AlCl₃ → O–AlCl₂* + HCl", "sort": "exchange of its Cl with the face's O–H", "lengths_at_its_top_Å": {"O–H, parting": 1.19, "H–Cl, forming": 1.56, "Al–O, forming": 1.84}, "barrier_eV": {"r²SCAN+rVV10": 0.63, "rev-vdW-DF2": 0.66, "optB88-vdW": 0.65, "HSE06-D3(BJ)": 0.72, "ωB97M-V": 0.7, "spread": "0.09 eV (14%)"}, "top_eV": {"r²SCAN+rVV10": -0.87, "rev-vdW-DF2": -0.63, "optB88-vdW": -0.83, "HSE06-D3(BJ)": -0.81, "ωB97M-V": -0.8, "spread": "0.24 eV (28%)"}, "reaction_energy_with_the_by_product_in_the_gas_eV": {"r²SCAN+rVV10": -0.97, "rev-vdW-DF2": -0.78, "optB88-vdW": -0.95, "HSE06-D3(BJ)": -0.95, "ωB97M-V": -1.02, "spread": "0.24 eV (25%)"}, "desorption_barrier_of_the_by_product_eV": {"r²SCAN+rVV10": 0.38, "rev-vdW-DF2": 0.36, "optB88-vdW": 0.44, "HSE06-D3(BJ)": 0.39, "ωB97M-V": 0.34, "spread": "0.10 eV (26%)"}, "vibrations": "calculated and from the clean face and estimated", "log10_prefactor_per_second_at_250_C": 13.1}, "log10_rate_of_the_fastest_reaction_per_site_per_second": {"r²SCAN+rVV10": [4.3, 4.3, 4.3], "rev-vdW-DF2": [4.3, 4.3, 4.1], "optB88-vdW": [4.3, 4.3, 4.3], "HSE06-D3(BJ)": [4.1, 4.3, 4.3], "ωB97M-V": [4.2, 4.3, 4.3], "spread": [0.2, 0.0, 0.2]}, "other_reactions": [{"equation": "O–[C₃H₉Si]* + AlCl₃ → O–AlCl₂* + [C₃H₉Si]Cl, where the inhibitor's group is in square brackets", "r²SCAN+rVV10": {"top_eV": 0.05, "reaction_energy_with_the_by_product_in_the_gas_eV": -0.64}}]}}, "comparison": {"about": "These are calculated steps on ideal slabs, and no forecast of whether or where a film grows, even where the methods agree. A rule that we built on such steps called 22 of 50 published cases of selective deposition rightly (44%), where always saying “no selectivity” gets 25. What follows comes from the same states as the rates above. The precursor's uptake is how often an empty site gains it for at least a second. Where the bound molecule stays that long, every collision is assumed to count, less any that a calculated saddle before that state turns back. Otherwise it's the collisions times the chance of its likeliest reaction that leaves its central atom there. It has a range where a product can fall back or carry that atom off, or where the whole molecule, if it ignored its neighbours, would fill most sites but leaves within a second, as the further step that uses that state up takes a second or no time. Where r²SCAN+rVV10 has a by-product leave within that second, its calculated exit is the further step, and gives no range. By our own criterion the inhibitor stays where a lone molecule takes the layer's form within 100 s at 100 Pa, and then can't return to the gas within a second. A form that loses an H to a metal, or an acidic one to a bare metallic nitride's N or a metal's adsorbed O (whose hop to the metal is assumed), stays instead unless it's over 0.2 eV uphill in free energy, with that H adsorbed or gone as H₂ at 0.1 Pa, and always where we lack the H's energy. The layer is then taken to be complete, unless heat removes one of its molecules, or takes one over the top of a scission on a metal (other than a β hydrogen's), within a second, which may only thin it, and the precursor then has no rate. Nor has it where a form that wouldn't last crosses such a top, or loses one of two fragments other than H, sooner than it returns to the gas. Otherwise, where no form stays the surface is taken to be clean, though a few molecules may still break there, and where only another form does, whose layer wasn't calculated, the precursor has no rate. A layer is full by our own cut-off on what a further molecule gains, and a missing molecule's site is as it was before the inhibitor came. Further bonds, cross-links and reactions of a molecule's leftover ligands are left out, and only a few sorts of loss were searched. A form that has given off a by-product is assumed not to return, though on a hydroxylated oxide it might, by taking a neighbouring OH's proton.", "the_inhibitor's_fate": {"Mo(110)": {"note": "These leave out a possible way of decomposing, which wasn't searched.", "r²SCAN+rVV10": ["thins or decomposes", "thins or decomposes", "thins or decomposes"], "rev-vdW-DF2": ["thins or decomposes", "thins or decomposes", "thins or decomposes"], "optB88-vdW": ["thins or decomposes", "thins or decomposes", "thins or decomposes"]}, "SiO₂": {"r²SCAN+rVV10": ["stays", "stays", "is thinned by heat"], "rev-vdW-DF2": ["stays", "stays", "is thinned by heat"], "optB88-vdW": ["stays", "stays", "is thinned by heat"], "HSE06-D3(BJ)": ["stays", "stays", "is thinned by heat"], "ωB97M-V": ["stays", "stays", "is thinned by heat"]}}, "log10_of_the_precursor's_uptake_on_Mo(110)_over_that_on_SiO₂": {"without the inhibitor": {"r²SCAN+rVV10": [0.0, 0.0, 0.0], "rev-vdW-DF2": [0.0, 0.0, 0.0], "optB88-vdW": [0.0, 0.0, 0.0], "spread": [0.0, 0.0, 0.0]}}, "at_250_C": {"the inhibitor": "By r²SCAN+rVV10, on Mo(110) the inhibitor thins or decomposes, and on SiO₂ it stays. On Mo(110) heat breaks up a better-held molecule of the layer in very roughly 10^-10 s (C₅H₁₄NSi* → CH₂* + C₄H₁₂NSi*, -0.3 eV), though its fragments may rejoin. What that leaves can differ from the calculated gap. On Mo(110) H₂O removes a better-held molecule of the layer in about 10^-1 s (C₅H₁₄NSi* + H₂O → SiMe₃(NMe₂) + OH*, +0.4 eV), which may only thin it, as it's crowded. What that leaves can differ from the calculated gap. On SiO₂ the inhibitor's own barrier is rough, as its top is no saddle. On SiO₂ heat removes a better-held molecule of the layer in very roughly 10^1 s (C₃H₉OSi* + H* → C₃H₁₀OSi, +2.2 eV), but that uses up the acidic H, and so only thins it. What that leaves can differ from the calculated gap. On SiO₂ one more molecule would still lower the free energy, by about 0.5 eV. On SiO₂ our full layer is denser than most measured trimethylsilyl layers on silica, so a real one may block far less.", "without the inhibitor": "By r²SCAN+rVV10, on Mo(110) the precursor binds by 2.9 eV and stays, and is assumed to be taken up at every collision, which is an upper limit, as any barrier on its way in is left out. On SiO₂ the precursor binds by 1.9 eV and stays, and is assumed to be taken up at every collision, which is an upper limit, as any barrier on its way in is left out. Its calculated uptake is within tenfold on the two by all 3 methods. It's over 1 s⁻¹ on both by all 3 methods."}}}